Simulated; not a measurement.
{"formula": "Cu4CdZnSn2S8", "space_group": "P-42m", "property": "band gap", "method": {"name": "HSE06, without phonons or spin–orbit coupling, but for the values that name the coupling", "program": "dft", "known_error": "In our tests on 80 compounds of Cu or Ag, HSE06 missed the measured gap by 0.35 eV on average, and was usually too narrow."}, "notes": ["Whether the gap is direct is left open, since the calculated cell is nearly 2 copies of a smaller one, whose bands it folds together.", "The change that spin–orbit coupling makes to the gap is from HSE06 made self-consistent with it.", "The remaining notes are on the crystal's structure and ground state.", "The ground state's two gaps alone don't show whether spin–orbit coupling has inverted the bands."], "structure": {"cell": {"a": 5.488, "c": 10.895}, "sites": [["Cu", "4m", 0, 0.5, 0.2559], ["Cd", "1a", 0, 0, 0], ["Zn", "1b", 0.5, 0.5, 0.5], ["Sn", "1c", 0, 0, 0.5], ["Sn", "1d", 0.5, 0.5, 0], ["S", "4n", 0.2569, 0.2569, 0.142], ["S", "4n", 0.2558, 0.2558, 0.6303]], "relaxed_in": "r²SCAN", "starting_structure": "a calculated one from the Materials Project"}, "values": {"band_gap_eV": 1.14, "gap_type": null, "least_direct_gap_eV": null, "band_gap_with_spin_orbit_eV": 1.13}, "ground_state": {"method": "r²SCAN", "program": "dft", "energy_above_hull_meV_per_atom": 10, "band_gap_eV": 0.31, "band_gap_with_spin_orbit_eV": 0.29, "magnetic_order": "none"}, "run_times": {"this_property": ["HSE06 single point with band energies, 3 runs (16 atoms): from 75 s (32 k-points, bands at 2 k-points) to 3.0 min (75 k-points, bands at 4 k-points) on 16 vCPUs (AMD EPYC), summing to 5.6 min.", "HSE06+SOC single point (16 atoms, 32 k-points): 11 min on 16 vCPUs (AMD EPYC).", "Together these used 4.5 vCPU-hours."]}}